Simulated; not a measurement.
{"formula": "CsYGe2Cl8", "space_group": "P-1", "property": "orbital make-up of the electronic states", "method": {"name": "r²SCAN+rVV10, with Löwdin's projections of the states", "program": "our DFT code", "known_error": "In our tests on 61 crystals, our DFT code and VASP agreed within 0.05 eV on a centre and 1 point on a share nine times in ten, but another choice of orbitals often changes a share by 10 to 60% of itself, and typically moves a centre by 0.1 eV, or by 0.3 for an early metal's d and 0.7 for a metal's p."}, "notes": ["Our DFT code projects the states on free atoms' orbitals, made orthogonal by Löwdin's method, and our own script averages over energy, so counts and shares are approximate.", "A shell's centre is the mean energy of the middle 80% of its filled states, over all its element's atoms, and its marks are the means around their 10% and 90% points. Its count includes its share of the bonds, so a formally empty shell has one too.", "Energies are from the valence-band top, and states are counted down to −17 eV. A shell may have gaps between its marks, so its centre is a mean and needn't be a level. Weight in a distant band can pull a mark far out, and the centre too.", "The shares of the highest filled and the lowest empty state are means over any states that are degenerate with them. Those within 0.3 eV can differ, since a flatter band nearby can outweigh that state.", "The rest of the states lies in shells that aren't named, such as most elements' outer s, or in no orbital, as between the atoms. Most metals' empty p shells aren't projected on, so their neighbours' counts and shares take in part of that weight.", "The empty d shell of Cs isn't projected on, so the other atoms' shares take in part of that weight.", "The d shell of Y is wide enough to take in part of the neighbours' states, so its weight in the filled states can be too high.", "These states are calculated without spin–orbit coupling, which would split Cs 5p.", "The remaining notes are on the crystal's structure and ground state.", "The gap of a halide in r²SCAN+rVV10 is typically 25 to 35% too narrow, by our tests."], "caution": "The crystal's structure or ground state is in some doubt; see the notes after the results.", "values": {"filled_shells": {"Cs 5p": {"electrons_per_atom": 6.0, "centre_eV": -6.4, "lower_mark_eV": -6.5, "upper_mark_eV": -6.1}, "Y 4d": {"electrons_per_atom": 1.6, "centre_eV": null, "lower_mark_eV": null, "upper_mark_eV": -1.2}, "Ge 4s": {"electrons_per_atom": 1.9, "centre_eV": -5.1, "lower_mark_eV": -10.0, "upper_mark_eV": -0.1}, "Ge 4p": {"electrons_per_atom": 1.6, "centre_eV": null, "lower_mark_eV": null, "upper_mark_eV": -0.4}, "Cl 3p": {"electrons_per_atom": 5.4, "centre_eV": -1.95, "lower_mark_eV": -3.7, "upper_mark_eV": -0.8}}, "shares_within_0.3_eV_of_the_valence_band_top_percent": {"Cl 3p": 61, "Ge 4s": 25, "Ge 4p": 11, "Y 4d": 1, "the rest": 2}, "shares_within_0.3_eV_of_the_conduction_band_bottom_percent": {"Ge 4p": 51, "Y 4d": 27, "Cl 3p": 11, "Ge 4s": 1, "the rest": 10}, "shares_of_the_highest_filled_state_percent": {"Cl 3p": 66, "Ge 4s": 22, "Ge 4p": 11, "the rest": 1}, "shares_of_the_lowest_empty_state_percent": {"Ge 4p": 54, "Y 4d": 23, "Cl 3p": 11, "Ge 4s": 1, "the rest": 11}}, "structure": {"cell": {"a": 5.932, "b": 7.268, "c": 8.961, "alpha": 84.02, "beta": 103.74, "gamma": 100.72}, "sites": [["Cs", "1a", 0, 0, 0], ["Y", "1b", 0, 0, 0.5], ["Ge", "2i", 0.4438, 0.6304, 0.3061], ["Cl", "2i", 0.0892, 0.7154, 0.3619], ["Cl", "2i", 0.2039, 0.2505, 0.3282], ["Cl", "2i", 0.3056, 0.628, 0.0515], ["Cl", "2i", 0.3853, 0.0213, 0.7235]], "relaxed_in": "r²SCAN+rVV10", "starting_structure": "a calculated one from the Alexandria database"}, "ground_state": {"method": "r²SCAN+rVV10", "program": "our DFT code", "energy_above_hull_meV_per_atom": 65, "magnetic_order": "none"}, "notes_on_the_results": {"notes": ["Part of Y 4d lies far down, among the s bands, which pull its lower mark down to −14.2 eV, and can pull its centre too, which comes out at −4.08 eV, so neither is given as a value.", "Part of Ge 4p lies far down, among the s bands, which pull its lower mark down to −14.4 eV, and can pull its centre too, which comes out at −4.12 eV, so neither is given as a value.", "The highest energy at which Cs 5p holds most of the states is −6.29 eV, and the next band begins 2.45 eV above that.", "The remaining notes are on the crystal's structure and ground state.", "The crystal's relaxation moved far from the starting structure."]}, "run_times": {"this_property": ["Our DFT code, r²SCAN+rVV10 single point with density of states (12 atoms, 60 k-points, 560-point k-mesh for the density of states): 25 s on 16 vCPUs (AMD EPYC)."]}}